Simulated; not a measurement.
{"property": "the formation energy and dipole of a step, from a vicinal face", "crystal": "TiN, in the rock salt structure", "terrace": "Ti-ended (111)", "step": "the B step (close-packed, with a triangular microfacet)", "vicinal_face": "(221)", "PBEsol_sizes_ang": {"terraces' width": 8.6, "step's period": 2.98, "step's height": 2.43}, "series": ["The B step (close-packed, with a triangular microfacet) on Ti-ended TiN(111), by the terraces' width", "The B step (close-packed, with a triangular microfacet) between metal-ended (111) terraces, on the (221) faces of rock salt crystals, by the crystal"], "method": "Plane-wave PAW DFT in VASP 6.6.1, in r²SCAN+rVV10, PBEsol, RPBE and LDA, with the datasets N and Ti_pv (made for PBE), a cutoff of 500 eV and 0.3 eV of first-order Methfessel–Paxton smearing, from which the energies are extrapolated to none. In rVV10, b is 11.95. PBEsol relaxed the atoms, keeping their symmetry, until no force passed 0.007 eV/Å, with rough real-space projectors and 30 k-points in the whole zone. Each method's energy is a single point on that structure, stretched to the method's own bulk lattice, on 154 k-points in PBEsol and as dense a mesh in the others. Each slab's energy includes a small correction for the truncation of its Ewald sum. The runs have no spin. There is no spin–orbit, zero-point or thermal term. No reconstruction was tried, though some real faces and edges have one.", "definitions": "A vicinal face is a regular staircase of terraces and steps, each one layer high. The step's energy is the face's energy less that of its terraces, for each period or length of step, so it includes the steps' interaction at this spacing. The terraces' part is read from a straight line through the energies of relaxed flat slabs of 3 to 11 layers, whose single points have 1369 k-points, at as many Ti atoms for the area projected on the terrace. That fit, and the mean that gives the terrace's work function, weight the thicker slabs more. The edge can end at different rows of atoms, and 2 such endings are given, from the lowest in PBEsol up. Each is the one that lacks fewest neighbours for its composition, of those in which each of the layer's planes ends in a whole row. Compositions that are off by 1.5 atoms or more in each period weren't tried, nor edges with a singly bonded atom. No edge with partly filled rows or swapped atoms was tried. An edge with more or less N has an energy that depends on the chemical potentials. It's given midway between the limits that the pure elements set at 0 K (with N as N₂ gas), and at each limit, though other compounds may narrow that range. This terrace's planes have each element in turn, and a layer is one of each. Its surface energy is given at the midway potentials too, where its other ending may be the lower. The dipole is the fall in the work function from the flat terrace's, times the face's area for each period of step and the vacuum's permittivity, and is positive with its positive end outward. Each slab was cut from the bulk crystal with a centre of inversion, so that its two faces are alike, and no atom is held. Lengths are in Å, and atoms are listed from the outermost in. Neighbours are those within 2.53 Å as cut. An atom's move and the mean change in its distances to them are from the slab as cut. Its d centre is the mean energy of its filled d states, relative to the Fermi level.", "known_errors": "This method missed our check against 13 measured step energies, some of which are free energies at high temperature. r²SCAN+rVV10's median error was 17% (PBEsol 11%, LDA 14%, RPBE 41%), within our mark of 20%, but only 61% of clearly different pairs came in the right order, where we asked for 80%. Its eight values on Cu, Ag, Pt and Pb were all within 20%, and two on TiN(100) within 31%. On Nb(110) it was five times the measured value, whose surface probably held oxygen. Its dipoles were 28% under the measured one on Cu(111), and 76% under on Pt(111). In PBEsol tests, steps' energies on Cu(111), Cu(100), Ru(0001), Mo(110) and Ir(111) stayed within ±1.5% in slabs 16 to 24 Å thick. Al's were up to 17% higher at 18 Å than at 24 Å with a denser k-mesh and wider smearing, and their dipoles were up to 3.5 times as large, or of the other sign. From 24 to 36 Å, four of Al's then stayed within ±3%, though their dipoles still moved by 10 to 28%. One on Ir(110) varied by ±9% from 18 to 30 Å, one on Pb(100) by ±10% from 18 to 24 Å, and one on Pb(111) by ±13% from 18 to 36 Å. On wide terraces of Cu and Ag, a k-mesh 1.7 times as dense each way moved them by 1 to 3%. Relaxing in each method moved those on Cu, Ru, Mo and TiN(100) by at most 0.5%. None of 13 steps found a lower structure when shaken in a cell twice as long.", "endings": [{"ending": "the first, in which the atom with fewest neighbours is Ti, with 3, and each period has 0.67 more N atoms than the crystal and its terraces would have", "step_energy_meV_per_period": {"r²SCAN+rVV10": -636, "PBEsol": -529, "RPBE": -538, "LDA": -567}, "step_energy_meV_per_ang": {"r²SCAN+rVV10": -212.6, "PBEsol": -177.5, "RPBE": -177.9, "LDA": -191.8}, "step_energy_at_the_Ti-rich_limit_meV_per_period": {"r²SCAN+rVV10": 727, "PBEsol": 767, "RPBE": 485, "LDA": 885}, "step_energy_at_the_N-rich_limit_meV_per_period": {"r²SCAN+rVV10": -2000, "PBEsol": -1824, "RPBE": -1561, "LDA": -2019}, "changes_in_PBEsol's_energy_per_period_in_numerical_checks": {"a slab about 13 Å thick in place of 18": "+3 meV (1%)", "a k-mesh about 1.25 times as coarse each way": "-1 meV (0%)", "the two flat slabs of the nearest thicknesses in place of the line through all": "+9 meV (2%)"}, "trial_with_spin": "In r²SCAN+rVV10, on the relaxation's k-mesh and begun with 1 μB on each transition-metal atom, the thinner slab kept up to 0.47 μB on an atom, and changed in energy by -57 meV for each period of step, with its terrace and all that lies beneath.", "vicinal_face's_surface_energy_J_per_m2": {"r²SCAN+rVV10": 3.776, "PBEsol": 3.416, "RPBE": 2.711, "LDA": 3.737}, "vicinal_face's_work_function_eV": {"r²SCAN+rVV10": 4.26, "PBEsol": 4.12, "RPBE": 3.94, "LDA": 4.29}, "step_dipole_debye_per_period": {"LDA": 0.379}, "change_in_PBEsol's_dipole_on_the_thinner_slab": "+0.002 debye (0%)", "in_PBEsol": {"missing_neighbours_per_period_beyond_the_terraces'": 0.0, "fall_in_the_step's_energy_by_relaxation_meV_per_period": 375, "slab": {"face": "(221)", "atoms": {"Ti": 26, "N": 24}, "thickness_in_the_terrace's_layers": 6.8, "cell_ang": [[2.978, 0.0, 0.0], [0.0, 8.933, 0.0], [0.0, 0.0, 29.5]], "upper_face's_atoms_that_lack_neighbours": ["Ti at 0.74 4.38 23.37; 3 neighbours; moved by +0.00 +0.16 -0.16; bonds -6.1%; d centre -2.80 eV", "N at 0.74 6.19 22.75; 4 neighbours; moved by +0.00 -0.01 -0.07; bonds -4.4%", "Ti at 2.23 1.77 22.72; 3 neighbours; moved by +0.00 +0.03 -0.10; bonds -4.3%; d centre -2.56 eV", "Ti at 0.74 8.06 22.06; 4 neighbours; moved by +0.00 -0.13 -0.06; bonds -2.2%; d centre -2.90 eV"]}}}, {"ending": "the second, in which the atom with fewest neighbours is Ti, with 2, and each period has 0.33 fewer N atoms than the crystal and its terraces would have", "step_energy_meV_per_period": {"r²SCAN+rVV10": 860, "PBEsol": 830, "RPBE": 643, "LDA": 938}, "step_energy_meV_per_ang": {"r²SCAN+rVV10": 287.1, "PBEsol": 278.8, "RPBE": 212.5, "LDA": 317.3}, "step_energy_at_the_Ti-rich_limit_meV_per_period": {"r²SCAN+rVV10": 178, "PBEsol": 182, "RPBE": 132, "LDA": 212}, "step_energy_at_the_N-rich_limit_meV_per_period": {"r²SCAN+rVV10": 1542, "PBEsol": 1478, "RPBE": 1155, "LDA": 1664}, "changes_in_PBEsol's_energy_per_period_in_numerical_checks": {"a slab about 13 Å thick in place of 18": "+8 meV (1%)", "a k-mesh about 1.25 times as coarse each way": "-1 meV (0%)", "the two flat slabs of the nearest thicknesses in place of the line through all": "+14 meV (2%)"}, "trial_with_spin": "In r²SCAN+rVV10, on the relaxation's k-mesh and begun with 1 μB on each transition-metal atom, the thinner slab kept up to 0.46 μB on an atom, and changed in energy by -81 meV for each period of step, with its terrace and all that lies beneath.", "vicinal_face's_surface_energy_J_per_m2": {"r²SCAN+rVV10": 4.667, "PBEsol": 4.234, "RPBE": 3.4, "LDA": 4.657}, "vicinal_face's_work_function_eV": {"r²SCAN+rVV10": 4.1, "PBEsol": 3.99, "RPBE": 3.81, "LDA": 4.14}, "step_dipole_debye_per_period": {"LDA": 0.482}, "change_in_PBEsol's_dipole_on_the_thinner_slab": "+0.006 debye (1%)", "in_PBEsol": {"missing_neighbours_per_period_beyond_the_terraces'": 2.0, "fall_in_the_step's_energy_by_relaxation_meV_per_period": 178, "slab": {"face": "(221)", "atoms": {"Ti": 27, "N": 23}, "thickness_in_the_terrace's_layers": 7.1, "cell_ang": [[2.978, 0.0, 0.0], [0.0, 8.933, 0.0], [0.0, 0.0, 30.2]], "upper_face's_atoms_that_lack_neighbours": ["Ti at 1.49 5.59 24.01; 2 neighbours; moved by +0.00 +0.13 -0.22; bonds -6.1%; d centre -2.00 eV", "Ti at 0.00 3.04 23.45; 3 neighbours; moved by +0.00 +0.06 -0.07; bonds -3.4%; d centre -2.42 eV", "Ti at 1.49 0.46 22.78; 3 neighbours; moved by +0.00 -0.04 -0.04; bonds -2.9%; d centre -2.43 eV", "Ti at 0.00 6.91 21.97; 4 neighbours; moved by +0.00 -0.03 -0.14; bonds -2.1%; d centre -2.87 eV"]}}}], "terrace's_surface_energy_J_per_m2": {"r²SCAN+rVV10": 4.318, "PBEsol": 3.881, "RPBE": 3.144, "LDA": 4.244}, "terrace's_work_function_eV": {"r²SCAN+rVV10": 4.88, "PBEsol": 4.7, "RPBE": 4.51, "LDA": 4.83}, "crystal's_formation_energy_eV_per_formula_unit": {"r²SCAN+rVV10": -4.09, "PBEsol": -3.89, "RPBE": -3.07, "LDA": -4.36}, "bulk_lattices_ang": {"r²SCAN+rVV10": {"a": 4.235}, "PBEsol": {"a": 4.211}, "RPBE": {"a": 4.28}, "LDA": {"a": 4.181}}, "doubts": ["Some of these results are doubtful; see the notes after them."], "notes_on_the_results": {"doubts": ["Of the first ending: In r²SCAN+rVV10, spin lowers the thinner slab by 57 meV for each period of step, so that method's values, which are without spin, aren't of its lowest state. The other methods weren't tried with spin.", "Of the second ending: In r²SCAN+rVV10, spin lowers the thinner slab by 81 meV for each period of step, so that method's values, which are without spin, aren't of its lowest state. The other methods weren't tried with spin.", "The energy is negative in r²SCAN+rVV10, PBEsol, RPBE and LDA, by which the unreconstructed terrace may be unstable against forming steps."]}, "run_times": ["r²SCAN+rVV10 fit of a bulk lattice, in VASP, 2 runs (2 atoms): 189 to 1,588 s each on 16 vCPUs (AMD EPYC).", "PBEsol fit of a bulk lattice, in VASP, 2 runs (2 atoms): 48 to 453 s each on 16 vCPUs (AMD EPYC).", "RPBE fit of a bulk lattice, in VASP, 2 runs (2 atoms): 60 to 341 s each on 16 vCPUs (AMD EPYC).", "LDA fit of a bulk lattice, in VASP, 2 runs (2 atoms): 68 to 409 s each on 16 vCPUs (AMD EPYC).", "PBEsol relaxation of a slab, in VASP, 4 runs (36 to 50 atoms): 398 to 1,689 s each on 32 vCPUs (AMD EPYC, Intel Xeon).", "r²SCAN+rVV10 single point of a slab, in VASP, 6 runs (36 to 50 atoms): 282 to 8,311 s each on 32 vCPUs (AMD EPYC, Intel Xeon).", "PBEsol relaxation of a slab, in VASP, 9 runs (7 to 23 atoms): 96 to 1,592 s each on 16 vCPUs (AMD EPYC).", "r²SCAN+rVV10 single point of a slab, in VASP, 10 runs (7 to 23 atoms): 206 to 3,051 s each on 16 vCPUs (AMD EPYC, Intel Xeon).", "r²SCAN+rVV10 fit of a bond length, in VASP (2 atoms): 509 s on 16 vCPUs (AMD EPYC).", "PBEsol single point of a slab, in VASP, 6 runs (36 to 50 atoms): 873 to 2,827 s each on 32 vCPUs (AMD EPYC, Intel Xeon).", "PBEsol single point of a slab, in VASP, 11 runs (7 to 23 atoms): 97 to 1,315 s each on 16 vCPUs (AMD EPYC, Intel Xeon).", "PBEsol fit of a bond length, in VASP (2 atoms): 61 s on 16 vCPUs (AMD EPYC).", "RPBE single point of a slab, in VASP, 2 runs (50 atoms): 1,802 to 2,133 s each on 32 vCPUs (AMD EPYC).", "RPBE single point of a slab, in VASP, 11 runs (7 to 23 atoms): 135 to 1,173 s each on 16 vCPUs (AMD EPYC).", "RPBE fit of a bond length, in VASP (2 atoms): 78 s on 16 vCPUs (AMD EPYC).", "LDA single point of a slab, in VASP, 2 runs (50 atoms): 1,896 to 2,077 s each on 32 vCPUs (AMD EPYC).", "LDA single point of a slab, in VASP, 12 runs (7 to 23 atoms): 108 to 1,731 s each on 16 vCPUs (AMD EPYC, Intel Xeon).", "LDA fit of a bond length, in VASP (2 atoms): 56 s on 16 vCPUs (AMD EPYC)."]}